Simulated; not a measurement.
{"formula": "La2In3Al2", "space_group": "C2/m", "property": "electric field gradients and quadrupole couplings", "method": {"name": "r²SCAN", "program": "dft", "known_error": "In our tests on 74 crystals, 83 quadrupole couplings of various elements lay typically 10% from the measured ones, and within 25% four times in five, though small ones can be far off."}, "notes": ["The gradients are for atoms at rest. Vzz is the tensor's principal value of largest size. A coupling is the size of eQVzz/h, for the isotope's tabulated quadrupole moment Q (Stone, IAEA, INDC(NDS)-0833, 2021). A site's number counts its element's sites in the structure's order.", "Spin–orbit coupling is left out, which can move the gradients at and beside In. In our tests it moved some heavy elements' by next to nothing, and Bi's in Bi₂Se₃ by over half.", "At La, In1 and In2, a coarser mesh of k-points may change the gradient by up to a quarter, or by 0.04 × 10²¹ V/m² where it is small."], "caution": "Some of these results are doubtful; see the notes after them.", "structure": {"cell": {"a": 11.294, "b": 4.544, "c": 7.525, "beta": 110.35}, "sites": [["La", "4i", 0.35, 0, 0.2137], ["In", "2a", 0, 0, 0], ["In", "4i", 0.1088, 0, 0.4374], ["Al", "4i", 0.3483, 0, 0.7573]], "relaxed_in": "r²SCAN", "starting_structure": "a calculated one from the Alexandria database"}, "values": {"sites": {"La": {"Vzz_1e21_V_per_m2": -3.78, "asymmetry": 0.82, "isotope": "139La", "quadrupole_coupling_size_MHz": 18.8, "highest_NQR_line_MHz": 3.75}, "In1": {"Vzz_1e21_V_per_m2": -14.8, "asymmetry": 0.58, "isotope": "115In", "quadrupole_coupling_size_MHz": 275, "highest_NQR_line_MHz": 44.6}, "In2": {"Vzz_1e21_V_per_m2": 5.37, "asymmetry": 0.36, "isotope": "115In", "quadrupole_coupling_size_MHz": 100, "highest_NQR_line_MHz": 16.5}, "Al": {"Vzz_1e21_V_per_m2": -1.99, "asymmetry": 0.69, "Vzz_axis": "at 60° to its shortest bond (to In)", "isotope": "27Al", "quadrupole_coupling_size_MHz": 7.05, "highest_NQR_line_MHz": 1.96}}}, "ground_state": {"method": "r²SCAN", "program": "dft", "energy_above_hull_meV_per_atom": 77, "magnetic_order": "none"}, "notes_on_the_results": {"notes": ["By Löwdin's projections, Al's p orbital along the axis of Vzz holds 0.82 electrons, and the two across it 0.67 each on average. These counts move charge from anions to cations, so they compare only between sites with like neighbours, and to about 0.03 electron. In our tests an imbalance of under 0.2 electron followed the gradient poorly.", "Where the asymmetry is near 1, Vzz's sign and axis say little."]}, "run_times": {"this_property": ["r²SCAN single point with electric field gradients, 2 runs (7 atoms): 13 s (1,152 k-points) and 25 s (2,304 k-points) on 16 vCPUs.", "r²SCAN single point (7 atoms, 525 k-points): 12 s on 16 vCPUs (AMD EPYC).", "Together these used 13 vCPU-minutes."]}}